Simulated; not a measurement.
{"step": "CH3CHCH* → CH2CHCH* + H*", "face": "IrSi(011)", "about": "Part of a network of reactions for the thermal atomic layer deposition of IrSi on itself. The slab was cut from the crystal at rev-vdW-DF2's lattice (a = 5.556, b = 3.295, c = 6.265 Å), and is 7.4 Å thick, with its lowest 50% of atoms held and Si outermost. In rev-vdW-DF2 it had the lowest surface energy, by only 1 to 3%, of 38 endings of 9 low-index faces that aren't polar, each in its smallest cell, at chemical potentials midway between those of the film's equilibria with its two neighbouring solids. In rev-vdW-DF2's tests of this slab with Cl, CO and an adatom, a finer k-mesh than the energies' moved an energy of adsorption by up to 0.03 eV (1.6%), and more held layers by 0.07 eV (4.1%), where the percentages are of those energies' mean size.", "method": "Plane-wave PAW DFT in our DFT code. rev-vdW-DF2 made the structures and vibrations, from starts that learned potentials proposed, and r²SCAN+rVV10, optB88-vdW and RPBE are single points on those structures. optB88-vdW is close kin to rev-vdW-DF2, so their agreement shows little, and RPBE has no dispersion, so it binds large fragments too weakly. A star marks what is adsorbed. Each fragment is alone in its cell on a clean face, where a film that grows is crowded and rough. Energies are electronic, with no zero-point energy unless they say so. The slab is Ir48Si48, with its lowest 48 atoms held, in a cell of 1.57 nm² by 25 Å, with a dipole correction. Its k-mesh is 2×2 shifted for structures and 2×2 shifted for energies, which are extrapolated from a Gaussian smearing of 0.2 eV. Each energy had a search for lower electronic states. rev-vdW-DF2's also tested for a magnet, and the other methods have spin only where it found one. Wavenumbers are with the slab held still, so by the reduced mass the stretch of a bond to one of its atoms is too low, by up to about half where that atom is much the lighter. Reactants and products are each at their lowest found, and apart, from runs that aren't among those timed here. Atoms count as bonded within 1.22 times the sum of their covalent radii plus 0.1 Å, and hollows of different stacking aren't told apart.", "search": "The learned potential PET-MAD began 18 scans and 40 guesses with the bonds half made, and refined the lowest, which it also tried at 24 other places. Another learned potential climbed from 32 copies of the lowest tops. DFT tried 4 of the lowest paths, and a lower one may exist. Moves between sites and conformers are taken to be faster than the step. One calculator jumped between all these structures, which is the likely cause of any warning on its trajectory's energy.", "known_errors": ["Against 15 barriers of small molecules on Ru, Rh, Ir and NiAl, derived from measurements (three are those of functionals that match molecular beams, one of them RPBE), the mean absolute error was 0.41 eV (46% of the mean size) in rev-vdW-DF2, 0.50 (55%) in r²SCAN+rVV10, 0.35 (39%) in optB88-vdW and 0.16 (18%) in RPBE. On average rev-vdW-DF2 put the 7 from the gas 0.56 eV (77%) too low, the 5 splittings on the surface 0.29 eV (31%) too low and the 3 recombinations 0.28 eV (22%) too high. In rev-vdW-DF2, 29 differences between them of over 0.2 eV (0.87 on average) were 58% off, and 86% had the right sign. So rev-vdW-DF2 missed our pass mark (0.2 eV and 25%, with differences under 50% off and 85% right in sign). RPBE met it. Trends between faces are barely tested. No measured case had a halogen, a precursor or a large ligand, or was on Mo or a silicide.", "A random 162 steps were searched again on PET-MAD alone, about three times as hard and from another seed. In rev-vdW-DF2 its top was over 0.1 eV lower (about 14% of a typical barrier) in 24, and that much higher in 11. Only 10 of the lower ones were converged saddles that lead to the products, and those were at most 0.5 eV lower.", "As a test of the program alone, VASP made r²SCAN+rVV10 single points on the same structures for 1099 steps of smaller fragments without spin. Its barriers differed from our DFT code's by a mean 0.004 eV (0.6% of their mean size), and by at most 0.03."], "outcome": "The top is a saddle that was converged on DFT's forces, with a negative curvature along its mode. DFT relaxations from its two sides gave the structures before and after it. Those could stop at 0.05 eV/Å, so either may be a shelf and no true minimum.", "top_above_the_reactants_eV": {"rev-vdW-DF2": 0.98, "r²SCAN+rVV10": 1.05, "optB88-vdW": 0.95, "RPBE": 1.01, "range": "0.10 eV, 10% of their mean size (0.10 eV without RPBE)"}, "reaction_energy_eV": {"rev-vdW-DF2": -0.21, "r²SCAN+rVV10": -0.34, "optB88-vdW": -0.2, "RPBE": -0.04, "range": "0.30 eV, 152% of their mean size (0.14 eV without RPBE)", "signs": "agree"}, "rates": {"about": "By transition-state theory, at kT/h over the highest in free energy of the top and the two sides, with no tunnelling, diffusion or count of equivalent paths. Where two fragments meet, a constant is per site, and is to be multiplied by both coverages. The adsorbate's atoms vibrate harmonically on a rigid slab, with imaginary modes and those under 50 cm⁻¹ raised to that, which understates the entropy of what is loosely bound.", "°C": [200, 300, 400], "forward": {"rev-vdW-DF2_zero_point_change_to_the_top_eV": -0.15, "rev-vdW-DF2_prefactor_over_the_top_at_300_°C_per_s": "1.1e+13", "log10_rate_constant_per_s": {"rev-vdW-DF2": [4.0, 5.7, 6.8], "r²SCAN+rVV10": [3.4, 5.1, 6.4], "optB88-vdW": [4.4, 6.0, 7.1], "RPBE": [3.8, 5.5, 6.7], "range": [1.0, 0.9, 0.7], "range_without_RPBE": [1.0, 0.9, 0.7]}}, "backward": {"rev-vdW-DF2_zero_point_change_to_the_top_eV": -0.05, "rev-vdW-DF2_prefactor_over_the_top_at_300_°C_per_s": "2.4e+13", "log10_rate_constant_per_s": {"rev-vdW-DF2": [1.1, 3.3, 4.8], "r²SCAN+rVV10": [-1.0, 1.6, 3.4], "optB88-vdW": [1.6, 3.7, 5.2], "RPBE": [2.7, 4.6, 6.0], "range": [3.7, 3.0, 2.6], "range_without_RPBE": [2.6, 2.1, 1.8]}}}, "in_rev-vdW-DF2": {"apart": {"CH3CHCH*": "C to 1 Ir and 1 Si; C to 1 Si", "CH2CHCH*": "C to 1 Ir and 1 Si; C to 1 Ir; C to 1 Si", "H*": "H to 1 Ir"}, "along_the_path": {"before": {"eV_against_the_top_on_the_structures_mesh": -0.84, "parting_C5–H7_Å": 1.1, "bonded": "C to 1 Si"}, "top": {"eV_against_the_top_on_the_structures_mesh": 0.0, "parting_C5–H7_Å": 1.57, "bonded": "C to 1 Ir and 1 Si; H to 1 Si"}, "after": {"eV_against_the_top_on_the_structures_mesh": -0.24, "parting_C5–H7_Å": 2.52, "bonded": "C to 1 Ir and 1 Si; H to 1 Si"}}, "at_the_top": {"bonds_to_the_slab_Å": {"C1–Si(s)": [1.86], "C1–Ir(s)": [2.38], "H7–Si(s)": [1.61]}, "own_bonds_Å": {"C1–H2": 1.1, "C1–C3": 1.42, "C3–H4": 1.1, "C3–C5": 1.39, "C5–H6": 1.09, "C5–H8": 1.09}, "bader_charge_e": -1.05, "bader_charges_e": {"C1": -0.78, "H2": 0.05, "C3": 0.0, "H4": 0.03, "C5": -0.05, "H6": 0.05, "H7": -0.4, "H8": 0.05}, "work_function_eV": {"clean": 4.95, "with_it": 4.7}, "d_band_centre_of_the_bonded_atoms_when_clean_eV": -2.14, "largest_move_of_a_slab_atom_Å": 0.17, "wavenumbers_cm-1": "773i 79 164 192 323 355 443 593 653 746 853 917 983 1061 1084 1234 1293 1369 1420 1563 3005 3020 3032 3115", "structure_Å": "C1 0.00 0.00 1.38; H2 -0.65 0.88 1.41; C3 -0.22 -0.93 2.42; H4 -1.18 -0.88 2.94; C5 0.64 -1.98 2.75; H6 1.68 -1.95 2.43; H7 0.39 -3.13 1.70; H8 0.42 -2.59 3.63; Ir(s) -0.73 -1.00 -0.66; Si(s) 1.36 0.18 0.13; Si(s) 0.09 -3.20 0.12"}}, "run_times": ["a search for a fragment's poses with the learned potential PET-MAD (104 atoms): 1,184 s on 16 vCPUs (Intel Xeon).", "a search for a step's saddles with the learned potential PET-MAD (104 atoms): 1,174 s on 16 vCPUs (AMD EPYC).", "rev-vdW-DF2 search for a saddle and its ends in our DFT code, with the learned potential PET-MAD choosing the steps, 2 runs (104 atoms): 914 to 1,018 s each on 16 vCPUs (AMD EPYC, Intel Xeon).", "rev-vdW-DF2 relaxation of a slab in our DFT code (96 atoms): 55 s on 16 vCPUs (AMD EPYC).", "rev-vdW-DF2 single point on a slab in our DFT code, with a search for lower electronic states, 3 runs (96 to 104 atoms): 29 to 422 s each on 16 vCPUs (AMD EPYC).", "r²SCAN+rVV10 single point on a slab in our DFT code, with a search for lower electronic states, 2 runs (96 to 104 atoms): 116 to 212 s each on 16 vCPUs (AMD EPYC).", "optB88-vdW single point on a slab in our DFT code, with a search for lower electronic states, 2 runs (96 to 104 atoms): 31 to 91 s each on 16 vCPUs (AMD EPYC, Intel Xeon).", "RPBE single point on a slab in our DFT code, with a search for lower electronic states, 2 runs (96 to 104 atoms): 21 to 64 s each on 16 vCPUs (AMD EPYC, Intel Xeon).", "searches for saddles and their ends with a learned potential, and not DFT (104 atoms): 8 s on one shared H100.", "rev-vdW-DF2 force constants of an adsorbate by finite differences in our DFT code, 2 runs (104 atoms): 824 to 875 s each on 16 vCPUs (Intel Xeon)."]}